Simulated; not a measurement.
{"formula": "KNp(SO4)2", "space_group": "P-1", "property": "Bader charges", "method": {"name": "r²SCAN+U (U = 1 eV on Np), with Bader's analysis of the density", "program": "our DFT code", "known_error": "In our tests on over 100 crystals, our DFT code's and VASP's mean charges of an element differed by 0.01 e in the median, and by about 0.3 e at most, in perchlorates, where our DFT code's match a calculation with all the electrons."}, "notes": ["A Bader charge is not an oxidation state: in a salt it's usually smaller, and in an alloy it also counts how the atoms share the space.", "Our own script averages the atoms' charges, and gives any maximum of the density on a bond between two like atoms of a non-metal or metalloid to those atoms.", "The values leave out spin–orbit coupling.", "The remaining notes are on the crystal's structure and ground state.", "The ground state's moments on neptunium are the spins alone, without the orbital moments that spin–orbit coupling brings. The real moments on neptunium, and their order, may be quite different, or they may vanish.", "With spin–orbit coupling a gap in r²SCAN+U is usually too narrow, so it needn't be nearer the real one than the gap without.", "r²SCAN+U can choose the wrong magnetic order, or give one to a crystal that really has none."], "caution": "The crystal's structure or ground state is in some doubt; see the notes after the results.", "values": {"mean_charges_e": {"K": 0.9, "Np": 2.36, "S": 4.08, "O": -1.43}, "mean_basin_volumes_Å3": {"K": 18.1, "Np": 18.5, "S": 3.4, "O": 14.5}}, "structure": {"cell": {"a": 5.44, "b": 7.008, "c": 8.392, "alpha": 86.29, "beta": 88.02, "gamma": 88.44}, "sites": [["K", "2i", 0.2479, 0.3479, 0.1808], ["Np", "2i", 0.318, 0.1802, 0.697], ["S", "2i", 0.2239, 0.6928, 0.5471], ["S", "2i", 0.2408, 0.8274, 0.0706], ["O", "2i", 0.0153, 0.7158, 0.1039], ["O", "2i", 0.0273, 0.2263, 0.4789], ["O", "2i", 0.2152, 0.549, 0.6823], ["O", "2i", 0.2313, 0.9253, 0.9109], ["O", "2i", 0.269, 0.9611, 0.1988], ["O", "2i", 0.327, 0.6108, 0.401], ["O", "2i", 0.3912, 0.8513, 0.5794], ["O", "2i", 0.4614, 0.6961, 0.0776]], "relaxed_in": "r²SCAN+U (U = 1 eV on Np)", "starting_structure": "a measured one from the Crystallography Open Database"}, "ground_state": {"method": "r²SCAN+U", "program": "our DFT code", "energy_above_hull_meV_per_atom": 0, "magnetic_order": "ferromagnetic", "kind_of_order_is_decided_in_this_method": false}, "notes_on_the_results": {"notes": ["The remaining notes are on the crystal's structure and ground state.", "The magnetic order is undecided, since the lowest states are too close to rank with confidence.", "The gap depends on the order: in r²SCAN+U and on the same k-points, another state, with opposed spins and no net moment, has a gap that is 0.06 eV wider."]}, "run_times": {"this_property": ["Our DFT code, r²SCAN+U single point with Bader charges (24 atoms, 120 k-points, spin-polarised): 93 s on 16 vCPUs (AMD EPYC)."]}}